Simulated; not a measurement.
{"formula": "TlH2Br3", "space_group": "C2/c", "property": "refractive index and optical absorption", "method": {"name": "r²SCAN with spin–orbit coupling, by independent particles, with the shift that would give HSE06's gap without the coupling, and without excitons, local fields or phonons", "program": "dft", "known_error": "In our tests it missed 15 measured gaps of compounds of Tl, Pb or Bi by 0.4 eV on average, mostly too low, and eight refractive indices were 4% too high."}, "notes": ["Each transition is smeared by 0.1 eV, which limits how well an onset is placed.", "In our tests on five halides of Tl or Pb, HSE06's gap with the coupling was 0.4 to 1.0 eV narrower than the measured one.", "The remaining notes are on the crystal's structure and ground state.", "Without spin–orbit coupling, the gap in r²SCAN+rVV10 of a halide of Tl or Pb is typically about 10% too narrow.", "With spin–orbit coupling a gap in r²SCAN+rVV10 is usually too narrow, so it needn't be nearer the real one than the gap without."], "caution": "The crystal's structure or ground state is in some doubt; see the notes after the results.", "values": {"refractive_index_at_long_wavelengths": 2.04, "electronic_permittivity": 4.16, "refractive_index_at_589_nm": 2.12, "refractive_index_at_589_nm_by_polarisation": {"perpendicular to the ab plane": 1.93, "along a": 2.17, "along b": 2.24}, "birefringence_at_long_wavelengths": 0.276, "birefringence_at_589_nm": 0.308, "abbe_number": 19, "onset_of_direct_absorption_at_1_per_μm_eV": 4.41, "onset_above_band_gap_eV": 0.11, "onset_of_direct_absorption_at_10_per_μm_eV": 4.49, "direct_absorption_at_589_nm_per_μm": 0, "efficiency_of_an_ideal_solar_cell_0.5_μm_thick_by_direct_absorption_percent": 0.0}, "structure": {"cell": {"a": 11.077, "b": 8.351, "c": 7.578, "beta": 123.63}, "sites": [["Tl", "4e", 0, 0.1667, 0.25], ["H", "8f", 0.1296, 0.3901, 0.7732], ["Br", "4e", 0, 0.7805, 0.25], ["Br", "8f", 0.2156, 0.4751, 0.2543]], "relaxed_in": "r²SCAN+rVV10", "starting_structure": "a calculated one from the Alexandria database"}, "ground_state": {"method": "r²SCAN+rVV10", "program": "dft", "energy_above_hull_meV_per_atom": 21, "magnetic_order": "none"}, "notes_on_the_results": {"notes": ["Every transition is moved up by 0.45 eV, which without the coupling would make the least direct gap 4.78 eV, as in HSE06. The coupling narrows r²SCAN's least direct gap by 0.36 eV, to 3.96 eV, which the shift makes 4.41 eV. It narrows r²SCAN's band gap by 0.39 eV, and the same change turns the 4.69 eV in HSE06 into 4.30 eV.", "Up to 11 eV, the mean ε₂, smoothed by 0.1 eV, has peaks of 5.2 at 5.0 eV and 7.7 at 6.5 eV.", "Without the coupling, by the same functional and shift, absorption would reach 1 per μm at 4.78 eV, which is 0.09 eV above its band gap of 4.69 eV; the index at 589 nm would be 2.09; the Abbe number would be 21.1; a film's efficiency would be 0.0%.", "The remaining notes are on the crystal's structure and ground state.", "The crystal's relaxation moved far from the starting structure."]}, "run_times": {"this_property": ["r²SCAN single point, 2 runs (12 atoms): 4 s (36 k-points) and 10 s (144 k-points) on 4 vCPUs (AMD EPYC).", "r²SCAN single point with band energies (12 atoms, 36 k-points, bands at 75 k-points): 5 s on 16 vCPUs (AMD EPYC).", "r²SCAN single point with band energies (12 atoms, 36 k-points, bands at 17 k-points): 6 s on 4 vCPUs (AMD EPYC).", "HSE06 single point with band energies (12 atoms, 18 k-points, bands at 4 k-points): 9 s on 16 vCPUs (AMD EPYC).", "r²SCAN+SOC single point with band energies (12 atoms, 36 k-points, with a search for the band edges over many further k-points): 8 s on 16 vCPUs (AMD EPYC).", "r²SCAN+SOC single point with independent-particle optics (12 atoms, 48 k-points, 1,296-point k-mesh for the optics, 180 bands): 5.4 min on 16 vCPUs (Intel Xeon).", "r²SCAN single point with independent-particle optics (12 atoms, 48 k-points, 1,296-point k-mesh for the optics, 90 bands): 25 s on 16 vCPUs (AMD EPYC).", "r²SCAN single point with independent-particle optics (12 atoms, 60 k-points, 90 bands, k·p interpolation between the k-points): 31 s on 4 vCPUs (AMD EPYC).", "Together these used 1.7 vCPU-hours."]}}